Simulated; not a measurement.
{"material": "amorphous Al₆₇Si₁₆Ba₁₂Sr₅ oxide", "nominal_atomic_percent": {"Al": 26.85, "Ba": 4.81, "O": 59.92, "Si": 6.41, "Sr": 2.0}, "how_its_cells_were_made": "The learned potential PET-MAD-S 1.6 cooled 6 melts of about 98 atoms (starting temperature 3100 to 3700 K) at 69 to 81 K/ps, with its pressure corrected to DFT's, to 45% of their starting temperature, and then to 300 K in a few ps. VASP, in r²SCAN+rVV10 without spin, then relaxed each glass's atoms and volume at 0 K. Springs kept the hot anions from pairing. So fast a quench leaves more disorder than a real glass has, and the composition may really crystallise or unmix.", "cell": "Number 3 of 6. One cell's values scatter about the glass's.", "atoms_in_the_cell": {"Al": 26, "Ba": 4, "O": 59, "Si": 7, "Sr": 2}, "structure": {"method": "A learned potential's quench, last relaxed in r²SCAN+rVV10 by our DFT code.", "cubic_cell_side_angstrom": 10.894, "positions_angstrom": {"Al": [[8.9, 5.5, 3.79], [3.28, 4.54, 3.45], [5.16, 7.13, 7.83], [7.04, 7.21, 1.3], [9.28, 9.46, 7.47], [6.45, 5.04, 9.84], [6.01, 5.03, 2.22], [8.78, 4.47, 8.22], [0.1, 10.45, 1.91], [7.41, 3.01, 0.49], [4.12, 3.22, 0.56], [0.98, 7.93, 8.39], [2.99, 0.78, 1.01], [3.65, 4.43, 8.83], [4.66, 9.38, 1.85], [0.67, 5.09, 2.53], [7.88, 2.5, 3.34], [8.15, 0.46, 0.34], [6.19, 6.59, 4.63], [7.93, 6.57, 6.66], [9.71, 3.4, 5.92], [0.66, 7.48, 0.61], [9.04, 7.32, 9.55], [5.7, 1.15, 2.47], [6.52, 8.95, 10.26], [8.3, 1.47, 8.5]], "Ba": [[0.76, 3.04, 10.32], [1.87, 1.62, 4.4], [6.41, 10.1, 5.56], [4.38, 0.2, 8.99]], "O": [[10.52, 4.73, 8.66], [8.33, 0.91, 4.1], [1.58, 9.27, 7.4], [3.21, 6.14, 4.09], [10.35, 4.31, 1.43], [10.4, 1.76, 5.39], [8.93, 10.8, 8.44], [5.92, 4.82, 4.16], [6.78, 10.62, 10.48], [5.69, 8.47, 8.85], [3.86, 3.36, 4.68], [6.15, 6.46, 6.5], [8.34, 1.95, 10.24], [5.45, 10.44, 2.99], [1.76, 3.84, 3.02], [4.23, 1.83, 1.85], [3.2, 4.42, 10.52], [3.62, 7.67, 7.26], [3.05, 1.89, 10.57], [5.75, 8.42, 0.89], [2.14, 4.53, 8.05], [6.12, 2.21, 3.87], [5.06, 7.98, 4.72], [8.31, 4.51, 10.66], [0.76, 6.64, 7.2], [2.52, 8.56, 5.0], [9.08, 2.75, 7.57], [10.08, 6.53, 10.81], [8.0, 6.68, 4.74], [10.58, 5.91, 3.72], [7.27, 1.47, 1.64], [1.48, 0.66, 1.79], [9.65, 0.06, 0.97], [7.93, 7.99, 10.75], [8.54, 6.18, 1.97], [7.34, 3.82, 2.13], [1.48, 6.21, 1.48], [4.34, 4.46, 2.01], [8.1, 8.29, 6.96], [10.75, 10.65, 3.68], [3.8, 10.22, 0.59], [8.03, 6.16, 8.69], [0.41, 4.11, 6.16], [1.59, 7.72, 10.02], [4.95, 5.7, 8.93], [10.14, 8.37, 8.66], [8.83, 5.03, 6.54], [9.58, 10.08, 5.82], [8.83, 3.72, 4.25], [3.52, 8.26, 2.55], [6.15, 3.23, 6.18], [4.49, 3.0, 8.21], [3.92, 10.28, 6.5], [0.3, 8.72, 1.76], [6.22, 6.72, 2.8], [6.19, 5.84, 0.51], [5.8, 3.39, 10.76], [6.59, 1.4, 7.94], [7.0, 3.94, 8.52]], "Si": [[3.6, 7.7, 4.06], [0.73, 5.03, 7.44], [9.3, 5.34, 0.78], [2.97, 8.98, 6.57], [6.01, 2.9, 7.74], [9.73, 0.43, 4.77], [5.45, 3.41, 4.78]], "Sr": [[3.63, 6.7, 0.39], [0.11, 8.17, 4.44]]}}, "density": {"method": "The volume that VASP's r²SCAN+rVV10 gave after the learned potential's quench.", "known_error": "It was 4% from the measured density (root mean square) in 45 oxide glasses and dense films.", "g_per_cm3": 3.3}, "thermal_conductivity": {"method": "Calculated by the harmonic theory of Allen and Feldman, in r²SCAN+rVV10 without spin, by our plane-wave PAW DFT code. That relaxed the cell's atoms again at its volume, to 0.003 eV/Å, and found its force constants by perturbation theory, at 500 eV and Γ. They were interpolated to 4×4×4 wavevectors, with the long-ranged forces of the Born charges. A mode's diffusivity sums its couplings to the others by the heat flux, and we gave that sum's delta function a Gaussian's standard deviation of 1.4 meV, which is four spacings of the lower half of the modes. The modes have Bose–Einstein statistics, and the structure is frozen at every temperature. Anharmonicity, the long free paths of sound waves, any electrons' heat and a film's interfaces are left out.", "known_error": "It usually reads low, and it failed its check on films. For about 55 bulk oxide glasses at room temperature, it gave a median 0.8 of the measured value, and 0.65 to 1.1 for eight in ten. About a quarter of those were measured as diffusivities, which we multiplied by our own heat capacities. For 19 oxide and nitride films the median was 0.8 too, but that range was 0.5 to 1.6, and it predicted the changes between one laboratory's films no better than assuming none. In–Zn and In–Ga–Zn oxides read 0.45 to 0.75, and no oxide of Hf or Zr could be checked. Other temperatures are nearly unchecked, and the cold values can be much lower still, as Si₃N₄'s was at 100 K.", "at_300_k_w_per_m_k": 0.943, "along_x_y_and_z_at_300_k_w_per_m_k": [0.865, 0.974, 0.99], "by_temperature_w_per_m_k": {"100 K": 0.41, "150 K": 0.611, "200 K": 0.758, "250 K": 0.865, "300 K": 0.943, "400 K": 1.05, "500 K": 1.1, "600 K": 1.14}}, "dielectric_response": {"method": "Perturbation theory in r²SCAN+rVV10 by our DFT code, on a shifted 2×2×2 mesh, with the ions' part from the harmonic modes at Γ. One soft mode can dominate that part in a cell.", "known_error": "These weren't themselves checked against measurements. In 356 oxide cells both constants were a median 2% above those of a method in VASP, whose static constant erred by about 25% against measured oxides. That one was 1.6 to 1.8 times too high for five of nine films with much La or Zr, and only 0.4 to 0.6 of the four highest measured constants, those of Nb₂O₅, SrTa₂O₆, LaLuO₃ and a bismuth borate.", "electronic_dielectric_constant": 2.66, "static_dielectric_constant": 9.6, "mean_born_charges_e": {"Al": 2.65, "Ba": 2.62, "O": -1.8, "Si": 3.08, "Sr": 2.47}}, "run_times": ["r²SCAN+rVV10 relaxation, perturbation theory with a field and Allen–Feldman sums in our DFT code (98 atoms): 354 s on 16 vCPUs (AMD EPYC)."]}